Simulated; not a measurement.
{"formula": "CdZn3Al8S16", "space_group": "R3m", "property": "spin–orbit splittings at the band edges", "method": {"name": "r²SCAN with spin–orbit coupling", "program": "dft", "known_error": "In our tests on 11 semiconductors with no atom heavier than tellurium, r²SCAN's split-off energies were typically 5% under the measured ones (in Carrier and Wei, arXiv:cond-mat/0403409), while its gaps are usually too narrow, and its spin splittings have had only one test against measurement (Sakano et al., arXiv:1205.3005)."}, "notes": ["The bands, and so the gap, were made self-consistent with spin–orbit coupling, with no atom moved.", "But for a few atoms, the crystal's cell is nearly 2 copies of a smaller one. The smaller cell's bands and phonon branches are folded into this one's zone, so a gap may be direct, or a state or mode lie at Γ, only by that folding.", "The remaining notes are on the crystal's structure and ground state.", "The gap in r²SCAN is typically 20 to 30% too narrow, by our tests."], "structure": {"cell": {"a": 7.134, "c": 34.959}, "sites": [["Cd", "3a", 0, 0, -0.0008], ["Zn", "3a", 0, 0, 0.1246], ["Zn", "3a", 0, 0, 0.4998], ["Zn", "3a", 0, 0, 0.6251], ["Al", "3a", 0, 0, 0.3125], ["Al", "3a", 0, 0, 0.8125], ["Al", "9b", 0.1662, 0.8338, 0.3966], ["Al", "9b", 0.1673, 0.8327, 0.8948], ["S", "3a", 0, 0, 0.1917], ["S", "3a", 0, 0, 0.4338], ["S", "3a", 0, 0, 0.6925], ["S", "3a", 0, 0, 0.929], ["S", "9b", 0.1538, 0.8462, 0.269], ["S", "9b", 0.154, 0.846, 0.7693], ["S", "9b", 0.1787, 0.8213, 0.5217], ["S", "9b", 0.1854, 0.8146, 0.0237]], "relaxed_in": "r²SCAN", "starting_structure": "a calculated one from the Materials Project"}, "values": {"r²SCAN_gap_without_the_coupling_eV": 2.92, "r²SCAN_gap_with_the_coupling_eV": 2.89, "valence_top_at": "Γ", "conduction_bottom_at": "Γ", "valence_spin_splitting_meV": 0, "valence_spin_splitting_coefficient_α_eV_Å": "under 0.05", "conduction_spin_splitting_meV": 0, "conduction_spin_splitting_coefficient_α_eV_Å": "under 0.05"}, "ground_state": {"method": "r²SCAN", "program": "dft", "energy_above_hull_meV_per_atom": 10, "magnetic_order": "none"}, "notes_on_the_results": {"notes": ["Without the coupling, neither edge is a threefold level that lies clear of the other bands, so no split-off energy is given.", "Spins at the valence edge: the band's two branches lie within 1 meV of each other. Near Γ they have no splitting that is linear in k, or one with a coefficient under 0.05 eV Å.", "Spins at the conduction edge: the band's two branches lie within 1 meV of each other. Near Γ they have no splitting that is linear in k, or one with a coefficient under 0.05 eV Å."]}, "run_times": {"this_property": ["r²SCAN+SOC single point with band energies (28 atoms, 25 k-points, with a search for the band edges over many further k-points): 2.8 min on 16 vCPUs (Intel Xeon)."]}}